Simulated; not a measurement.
{"reaction": "[Ge(OH)₆]²⁻ + C₉H₇NO ⇌ [Ge(C₉H₆NO)(OH)₅]²⁻ + H₂O", "what": "Exchange of hydroxide, oxide or water for C₉H₇NO, to give Ge(IV) with 1 × 8-hydroxyquinolinate, at a net charge of −2", "ligand": {"name": "8-hydroxyquinolinate", "as_a_neutral_molecule": "C₉H₇NO", "SMILES_without_its_movable_protons,_and_with_its_donors_numbered": "[O-:1]c1cccc2ccc[n:2]c12"}, "about": "An equilibrium in water at 25 °C and infinite dilution, of the sort that decides what wet etches, cleans and polishes dissolve and keep in solution. A complex here has one central atom, and is given in its lowest form found, with whatever number of bound waters that has. Ions and ligands are crossed to fill series, so many of these species would really precipitate, polymerise or react further, or form too slowly to be seen, and none of that is considered.", "series": ["Exchange of hydroxide, oxide or water for C₉H₇NO, to give M(IV) with 1 × 8-hydroxyquinolinate, at a net charge of −2", "Exchange of hydroxide, oxide or water for L, with a charge of 0, to give Ge(IV) with 1 × L, at a net charge of −2", "Exchange of hydroxide, oxide or water for C₉H₇NO, to give Ge(IV) with n × 8-hydroxyquinolinate, at a net charge of −2", "Exchange of hydroxide, oxide or water for C₉H₇NO, to give Ge(IV) with 1 × 8-hydroxyquinolinate, at a net charge of q"], "method": {"solvent": "There are two models of the water, both inside a continuum. The fuller one gives each solute 12 explicit outer waters, beyond any that are bound to its centre. The other has no outer waters. The continuum has no hydrogen bonds, and hydrates small or highly charged ions too weakly, so without outer waters a reaction that neutralises charge is often too favourable by many powers of ten.", "structures": "The learned potential OrbMol-v2, with a cheap continuum and corrections from DFT, searched the number of bound waters, the donors, the protons' places, the shape and the conformation. The lowest forms were then relaxed in B3LYP-D4 by PySCF, in C-PCM water with SMD's radii, with def2-SVP on H to F, def2-TZVP on heavier atoms (less the main groups' f functions), and diffuse functions on N, chalcogens and halogens. They were ranked by their free energy in ωB97M-V, the main method, less 8 kJ/mol for each bound water, which is our estimate of its gain from outer waters. The lowest was given outer waters, as were any close second and any likely form with one or two more bound waters, which may last only among outer ones. The lowest of those was then taken, by that method and the potential's vibrations, or by DFT's own where those were in doubt. It's used in every method. The model with no outer waters uses the form from which that cluster was begun, which needn't be its own lowest. Except under its clusters, a species is described below as it is with no outer waters.", "outer_waters": "The learned potential searched about 250 arrangements of the outer waters on that form, and B3LYP-D4 relaxed the whole of the likeliest cluster in which the solute keeps its protons and ligands. Its vibrations are from one-sided differences of DFT's forces, less the potential's estimate of their anharmonic error. A solute X has the chemical potential of X(H₂O)₁₂, less that of (H₂O)₁₂ at a twelfth of the liquid's concentration. One minimum so stands for the liquid's many arrangements. Bound waters may come off as it relaxes, which leaves more than 12 outer ones, and those further ones are subtracted at water's own chemical potential. The solute's conformation isn't searched again among the waters, so it may keep an inner hydrogen bond that they would really open. A free ligand, or an ion with only water's ligands, usually has the mean of two or three independent searches. Any CCSD(T) value with outer waters is ωB97M-V's, plus what CCSD(T) changes in the reaction without them, in which each proton is for this counted as H₃O⁺ less H₂O. There is none if a species has another form among the waters.", "free_energies": "All methods share the terms for nuclear motion: a rigid rotor with B3LYP-D4's unscaled harmonic vibrations, from differences of its forces, with Grimme's free-rotor entropy for modes under about 100 cm⁻¹. Small imaginary wavenumbers, which waters' nearly free turns often give, count as real. The terms include the spin's multiplicity and the symmetry number, which for a complex and its clusters is that of its donors on the nearest ideal polyhedron, halved if it's chiral and its ligand isn't. A linear complex has the whole molecule's, if that is larger. Other forms, conformers and orbital degeneracy aren't counted. Solutes are at 1 mol/L, and water is the pure liquid.", "energies": "Final energies are single points by PySCF, in the def2-TZVPD basis with density fitting, in SMD's continuum of water at 25 °C, with SMD18's radii for Br and I and at least 2 Å for each metal. Elements past Kr have def2's scalar-relativistic core potentials, and there is no other relativity, no spin–orbit coupling and no counterpoise correction. The second continuum is C-PCM, with 1.2 times the van der Waals radii (1.32 Å for H, and at least 2.4 Å for metals) and no surface tensions. The values in a vacuum are on the same structures. There most ions with two or more negative charges don't bind their last electrons, which only the basis holds in.", "water": "With outer waters, a water molecule's chemical potential is the step from (H₂O)₁₂ to (H₂O)₁₃, by the means of about 16 searches of each. Without them, it's that of one molecule in the continuum, at 55.34 mol/L.", "properties": "Charges, spins and Wiberg's bond orders are of ωB97M-V's orbitals in SMD, in intrinsic atomic orbitals that are built on the free atoms' Hartree–Fock orbitals. The frontier levels are that calculation's too, where the lowest empty one is often a diffuse state, and the dipole is about the centre of mass.", "tests": "Of 464 species that were searched again with twice the starts, 13 came out over 14 kJ/mol lower with outer waters, which is 2.5 powers of ten in a constant, and 13 as much higher. The largest fall was 25 kJ/mol. Of 925 searches of outer waters on ions that had several, 1 ended over 25 kJ/mol above their middle one, or the lower of two. Such a stray is left out, but wouldn't be noticed in a complex with a ligand, which nearly always has only one. In 189 reactions with no outer waters, ωB97M-V/def2-QZVPPD was 2.9 kJ/mol from the main method on average (4.2% of their free energies' mean size). In 189 reactions with no outer waters, ωB97M-V by Psi4 was 0.9 kJ/mol from the main method on average (1.3% of their free energies' mean size).", "runs": "The runs below include those on rival forms, whose warnings needn't apply to the forms that are used."}, "results": [{"model": "with 12 outer waters", "equation": "[Ge(OH)₆]²⁻ + C₉H₇NO ⇌ [Ge(C₉H₆NO)(OH)₅]²⁻ + H₂O", "known_error": "We found too few measured constants of this sort to check it. As a rough guide, this is the check of our binding constants. Against 553 binding constants that were measured, or follow from measured constants, ωB97M-V's values with 12 outer waters were 2.5 powers of ten off on average (50% of their mean size), with a mean error of +1.8.", "scatter": "Independent searches of one solute's outer waters scatter by about 6 kJ/mol, which here is a standard deviation of about 1.3 in the value.", "log₁₀ K of exchange": {"ωB97M-V": 2.9, "PBE0-D3(BJ)": 3.1, "r²SCAN-D4": 2.8}, "agreement": "The 3 methods agree in sign, and span 0.3, or 10% of ωB97M-V's value. They share the structures and the model of the water, whose errors aren't in that spread."}, {"model": "with no outer waters", "equation": "[Ge(OH)₆]²⁻ + C₉H₇NO ⇌ [Ge(C₉H₆NO)(OH)₅]²⁻ + H₂O", "known_error": "We found too few measured constants of this sort to check it. As a rough guide, this is the check of our binding constants. Against 553 binding constants that were measured, or follow from measured constants, ωB97M-V's values with no outer waters were 9.3 powers of ten off on average (185% of their mean size), with a mean error of +9.3.", "log₁₀ K of exchange": {"ωB97M-V": -0.1, "PBE0-D3(BJ)": 0.0, "r²SCAN-D4": 0.4, "LC-ωPBE-D3(BJ)": -0.3}, "agreement": "The 4 methods differ in sign, and span 0.7. They share the structures and the model of the water, whose errors aren't in that spread.", "in_another_continuum": {"ωB97M-V in C-PCM": 0.4}}], "free_energy's_parts_kJ_per_mol": {"ωB97M-V energy in a vacuum": -59.5, "ωB97M-V SMD solvation": 41.1, "B3LYP-D4 nuclear motion, with spin and symmetry": 18.7, "total with no outer waters": 0.3, "ωB97M-V change to the model with outer waters": -17.0, "total with 12 outer waters": -16.7}, "species": [{"species": "[Ge(OH)₆]²⁻", "spin": "singlet", "coordination_number": 6, "shape": "octahedral", "bonds_to_the_centre": [{"donor": "OH", "B3LYP-D4_lengths_Å": [1.923, 1.923, 1.924, 1.924, 1.924, 1.924], "ωB97M-V_bond_orders": [0.54, 0.54, 0.54, 0.54, 0.54, 0.54]}], "ωB97M-V_charges_e": {"Ge": 1.64, "OH, on average": -0.61}, "most_positive_proton": {"on": "O", "ωB97M-V_charge_e": 0.369, "B3LYP-D4_bond_length_Å": 0.968}, "ωB97M-V_levels_eV": {"highest filled": -9.726, "lowest empty": 0.835}, "ωB97M-V_dipole_D": 0.03, "ωB97M-V_SMD_solvation_energy_kJ_per_mol": -951.3, "B3LYP-D4_zero_point_energy_kJ_per_mol": 206.8, "B3LYP-D4_symmetric_stretch_of_the_bonds_to_the_centre_cm⁻¹": 544, "symmetry_number": 24, "searched": {"relaxations by the learned potential": 264, "constitutions ranked by DFT": 7, "forms that DFT began to relax": 6}, "its_clusters_with_outer_waters": [{"hydrogen_bonds_given_to_the_outer_waters": 4, "hydrogen_bonds_taken_from_them": 10, "ωB97M-V_charge_on_them_e": -0.78, "B3LYP-D4_bonds_to_the_centre_Å": {"OH": [1.905, 1.908, 1.915, 1.922, 1.926, 1.935]}, "ωB97M-V_chemical_potential_less_that_with_no_outer_waters_kJ_per_mol": -42.0}, {"hydrogen_bonds_given_to_the_outer_waters": 4, "hydrogen_bonds_taken_from_them": 10, "ωB97M-V_charge_on_them_e": -0.8, "B3LYP-D4_bonds_to_the_centre_Å": {"OH": [1.906, 1.907, 1.912, 1.922, 1.925, 1.933]}, "ωB97M-V_chemical_potential_less_that_with_no_outer_waters_kJ_per_mol": -44.6}, {"hydrogen_bonds_given_to_the_outer_waters": 2, "hydrogen_bonds_taken_from_them": 10, "ωB97M-V_charge_on_them_e": -0.8, "B3LYP-D4_bonds_to_the_centre_Å": {"OH": [1.903, 1.911, 1.911, 1.919, 1.929, 1.93]}, "ωB97M-V_chemical_potential_less_that_with_no_outer_waters_kJ_per_mol": -47.6}]}, {"species": "C₉H₇NO", "spin": "singlet", "the_ligands'_movable_protons_are_on": {"phenolic O": 1}, "most_positive_proton": {"on": "O", "ωB97M-V_charge_e": 0.407, "B3LYP-D4_bond_length_Å": 0.98}, "ωB97M-V_most_negative_donor's_charge_e": -0.56, "ωB97M-V_levels_eV": {"highest filled": -8.234, "lowest empty": 0.318}, "ωB97M-V_dipole_D": 4.21, "ωB97M-V_SMD_solvation_energy_kJ_per_mol": -22.0, "B3LYP-D4_zero_point_energy_kJ_per_mol": 367.7, "symmetry_number": 1, "searched": {"relaxations by the learned potential": 132, "constitutions ranked by DFT": 2, "forms that DFT began to relax": 4}, "its_clusters_with_outer_waters": [{"hydrogen_bonds_given_to_the_outer_waters": 1, "hydrogen_bonds_taken_from_them": 3, "ωB97M-V_charge_on_them_e": -0.1, "ωB97M-V_chemical_potential_less_that_with_no_outer_waters_kJ_per_mol": 27.9}, {"hydrogen_bonds_given_to_the_outer_waters": 1, "hydrogen_bonds_taken_from_them": 4, "ωB97M-V_charge_on_them_e": -0.1, "ωB97M-V_chemical_potential_less_that_with_no_outer_waters_kJ_per_mol": 25.1}, {"hydrogen_bonds_given_to_the_outer_waters": 1, "hydrogen_bonds_taken_from_them": 3, "ωB97M-V_charge_on_them_e": -0.1, "ωB97M-V_chemical_potential_less_that_with_no_outer_waters_kJ_per_mol": 20.0}]}, {"species": "[Ge(C₉H₆NO)(OH)₅]²⁻", "spin": "singlet", "coordination_number": 6, "shape": "octahedral", "opposite_each_other": ["OH and OH", "OH and OH", "OH and phenolic O of C₉H₆NO"], "bonds_to_the_centre": [{"donor": "phenolic O of C₉H₆NO", "B3LYP-D4_lengths_Å": [2.016], "ωB97M-V_bond_orders": [0.41]}, {"donor": "OH", "B3LYP-D4_lengths_Å": [1.89, 1.906, 1.912, 1.912, 1.921], "ωB97M-V_bond_orders": [0.59, 0.57, 0.56, 0.56, 0.55]}], "ωB97M-V_charges_e": {"Ge": 1.63, "C₉H₆NO": -0.62, "OH, on average": -0.6}, "most_positive_proton": {"on": "O", "ωB97M-V_charge_e": 0.371, "B3LYP-D4_bond_length_Å": 0.967}, "ωB97M-V_levels_eV": {"highest filled": -7.679, "lowest empty": 0.53}, "ωB97M-V_dipole_D": 18.35, "ωB97M-V_SMD_solvation_energy_kJ_per_mol": -901.3, "B3LYP-D4_zero_point_energy_kJ_per_mol": 515.7, "symmetry_number": 4, "searched": {"relaxations by the learned potential": 176, "constitutions ranked by DFT": 8, "forms that DFT began to relax": 9}, "B3LYP-D4_harmonic_wavenumbers_cm⁻¹": "24 53 79 129 142 173 179 191 203 217 226 241 249 265 273 297 303 306 321 336 363 412 447 463 483 487 505 513 527 549 560 605 614 676 697 739 774 813 817 835 851 855 869 886 908 913 973 1007 1024 1056 1080 1110 1131 1140 1176 1238 1252 1315 1350 1406 1420 1444 1494 1540 1615 1636 1658 3158 3172 3184 3186 3194 3209 3427 3813 3815 3816 3820", "B3LYP-D4_atoms_Å": "Ge 0.000 0.000 0.000; O 1.423 0.286 -1.399; C 1.709 -0.544 -2.390; C 2.816 -1.393 -2.337; C 3.148 -2.255 -3.406; C 2.384 -2.294 -4.556; C 1.248 -1.450 -4.666; C 0.416 -1.433 -5.818; C -0.674 -0.592 -5.865; C -0.936 0.239 -4.748; N -0.186 0.250 -3.663; C 0.899 -0.571 -3.588; H 3.434 -1.376 -1.436; H 4.026 -2.900 -3.312; H 2.636 -2.959 -5.386; H 0.656 -2.093 -6.655; H -1.332 -0.556 -6.735; H -1.800 0.912 -4.759; O -0.476 -1.694 -0.734; O -1.341 -0.025 1.363; O 0.740 1.632 0.693; O 1.227 -1.011 1.061; O -1.245 0.892 -1.107; H 0.154 1.901 1.414; H -1.206 -1.541 -1.350; H -0.894 0.813 -2.024; H -0.974 -0.510 2.115; H 1.789 -0.365 1.512", "its_clusters_with_outer_waters": [{"hydrogen_bonds_given_to_the_outer_waters": 2, "hydrogen_bonds_taken_from_them": 10, "ωB97M-V_charge_on_them_e": -0.78, "B3LYP-D4_bonds_to_the_centre_Å": {"phenolic O of C₉H₆NO": [1.991], "OH": [1.893, 1.895, 1.908, 1.915, 1.915]}, "ωB97M-V_chemical_potential_less_that_with_no_outer_waters_kJ_per_mol": -46.5}], "the_first_cluster's_B3LYP-D4_atoms_Å": "Ge 0.000 0.000 0.000; O 1.650 -0.552 -0.968; C 1.784 -1.578 -1.812; C 2.228 -2.825 -1.380; C 2.417 -3.897 -2.280; C 2.166 -3.747 -3.629; C 1.717 -2.494 -4.120; C 1.441 -2.263 -5.495; C 1.008 -1.023 -5.912; C 0.853 -0.002 -4.946; N 1.103 -0.179 -3.661; C 1.528 -1.398 -3.217; H 2.428 -2.961 -0.315; H 2.766 -4.858 -1.893; H 2.308 -4.573 -4.330; H 1.576 -3.081 -6.207; H 0.787 -0.817 -6.961; H 0.513 0.995 -5.247; O -0.659 -1.774 -0.050; O -1.559 0.707 0.858; O 0.880 1.700 0.040; O 0.784 -0.482 1.656; O -0.860 0.395 -1.657; H 0.253 2.437 0.169; H -1.216 -1.880 -0.834; H -0.201 0.307 -2.376; H -1.393 0.748 1.811; H 1.475 0.157 1.895; O 1.902 2.222 -2.359; H 1.628 1.399 -2.834; H 1.574 2.046 -1.428; O -2.150 -2.756 1.960; H -1.786 -2.247 2.717; H -1.579 -2.442 1.205; O 4.597 1.991 -2.056; H 3.623 2.099 -2.224; H 4.957 1.634 -2.882; O -0.090 4.134 -2.700; H -0.897 3.580 -2.795; H 0.646 3.479 -2.668; O -3.145 -1.083 -2.035; H -2.324 -0.534 -1.979; H -3.493 -1.055 -1.117; O 4.157 0.056 -0.074; H 4.426 0.705 -0.763; H 3.237 -0.190 -0.344; O -2.986 2.871 0.101; H -2.488 2.066 0.405; H -2.967 2.784 -0.876; O -3.821 -0.791 0.719; H -3.033 -0.187 0.753; H -3.477 -1.584 1.183; O -0.778 -1.045 3.744; H -0.157 -0.825 2.989; H -0.224 -1.478 4.409; O -2.288 2.429 -2.574; H -1.765 1.649 -2.222; H -2.824 2.081 -3.300; O 2.913 1.737 1.811; H 3.512 1.169 1.278; H 2.153 1.865 1.184; O -0.554 4.257 0.104; H -0.366 4.307 -0.860; H -1.458 3.870 0.151"}], "run_times": ["a search by a learned potential (OrbMol-v2, with a cheap continuum), with single points by B3LYP-D4 in C-PCM water in PySCF, 3 runs (3 to 18 atoms): 18 to 167 s each on 8 vCPUs (AMD EPYC).", "relaxation of the likeliest forms by B3LYP-D4 in C-PCM water, in PySCF, 2 runs (13 to 18 atoms): 127 to 138 s each on 8 vCPUs (AMD EPYC, Intel Xeon).", "a search by a learned potential (OrbMol-v2, with a cheap continuum), with single points and forces by B3LYP-D4 in C-PCM water in PySCF, 2 runs (13 to 28 atoms): 103 to 963 s each on 8 vCPUs (AMD EPYC, Intel Xeon).", "relaxation of the likeliest forms by B3LYP-D4 in C-PCM water, in PySCF (3 atoms): 17 s on 4 vCPUs (AMD EPYC).", "vibrations by B3LYP-D4 in C-PCM water, in PySCF (3 atoms): 5 s on 4 vCPUs (AMD EPYC).", "def2-TZVPD single points in PySCF, in four functionals in SMD water, and in ωB97M-V also in C-PCM and a vacuum, 7 runs (3 to 18 atoms): 11 to 536 s each on 4 vCPUs (AMD EPYC, Intel Xeon).", "vibrations by B3LYP-D4 in C-PCM water, in PySCF, 3 runs (13 to 28 atoms): 119 to 1,548 s each on 16 vCPUs (AMD EPYC, Intel Xeon).", "a search of outer waters by a learned potential (OrbMol-v2, with a cheap continuum), 7 runs (49 to 64 atoms): 830 to 1,665 s each on 32 vCPUs (AMD EPYC, Intel Xeon).", "relaxation with outer waters by B3LYP-D4 in C-PCM water, in PySCF, 6 runs (49 to 54 atoms): 560 to 916 s each on 16 vCPUs (AMD EPYC, Intel Xeon).", "vibrations with outer waters by B3LYP-D4 in C-PCM water, in PySCF, 16 runs (49 to 64 atoms): 1,299 to 8,451 s each on 32 vCPUs (AMD EPYC, Intel Xeon).", "def2-TZVPD single points in PySCF, in three functionals in SMD water, 3 runs (49 atoms): 941 to 946 s each on 16 vCPUs (AMD EPYC).", "def2-TZVPD single points in PySCF, in three functionals in SMD water, 4 runs (54 to 64 atoms): 693 to 1,677 s each on 32 vCPUs (AMD EPYC).", "relaxation of the likeliest forms by B3LYP-D4 in C-PCM water, in PySCF (28 atoms): 1,002 s on 16 vCPUs (AMD EPYC).", "def2-TZVPD single points in PySCF, in four functionals in SMD water, and in ωB97M-V also in C-PCM and a vacuum, 2 runs (28 atoms): 1,233 to 1,713 s each on 8 vCPUs (AMD EPYC, Intel Xeon).", "relaxation with outer waters by B3LYP-D4 in C-PCM water, in PySCF (64 atoms): 1,564 s on 32 vCPUs (AMD EPYC)."]}